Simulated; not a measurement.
{"formula": "CaAg(CO3)2", "space_group": "C2/c", "property": "band gap", "method": {"name": "HSE06, without phonons or spin–orbit coupling", "program": "dft", "known_error": "We have no test on such magnets, and in our tests on 44 magnetic insulators of 3d metals HSE06 missed the measured gap by 0.7 eV on average."}, "notes": ["Whether the gap is direct is judged in the zone of the magnetic cell, which is twice as large as the crystal's primitive cell and folds its bands.", "The remaining notes are on the crystal's structure and ground state.", "r²SCAN can choose the wrong magnetic order, or give one to a crystal that really has none."], "values": {"band_gap_eV": 1.5, "gap_type": "direct", "least_direct_gap_eV": 1.5, "sizes_of_the_largest_moments_within_atomic_spheres_μB": {"Ag": 0.46}}, "structure": {"cell": {"a": 7.992, "b": 10.203, "c": 6.332, "beta": 107.69}, "sites": [["Ag", "4e", 0, 0.1122, 0.25], ["Ca", "4e", 0, 0.5944, 0.25], ["C", "8f", 0.2464, 0.1504, 0.7335], ["O", "8f", 0.1263, 0.4089, 0.1277], ["O", "8f", 0.1287, 0.0783, 0.5974], ["O", "8f", 0.2335, 0.2751, 0.7286]], "relaxed_in": "r²SCAN", "starting_structure": "a calculated one from the Alexandria database"}, "ground_state": {"method": "r²SCAN", "program": "dft", "energy_above_hull_meV_per_atom": 35, "band_gap_eV": 0.31, "magnetic_order": "antiferromagnetic"}, "run_times": {"this_property": ["HSE06 single point with band energies (40 atoms, 20 k-points, bands at 6 k-points, spin-polarised): 62 s on 32 vCPUs (AMD EPYC)."]}}